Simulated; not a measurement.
{"formula": "In6TeO12", "space_group": "R-3", "property": "point defect", "of": {"defect": "N on O's site", "site": ["O", "18f", 0.0272, 0.1839, 0.8842]}, "method": {"name": "r²SCAN supercell at one k-point, searched from several starting structures in PBEsol, corrected for its size, and set against HSE06's band edges", "program": "VASP 6.6.1, with our DFT code for the band edges and the permittivity, and pydefect 0.10.1 for the correction", "known_error": "Twenty-four acceptors' levels were 0.26 eV from measured ones on average, and mostly too deep; formation energies were 0.5 eV off for Schottky and Frenkel pairs, nearly all in halides, and a like calculation of neutral oxygen vacancies was 0.8 eV off."}, "notes": ["N₂ and O₂ are taken as no richer than at 1000 K and 1 bar, and all else is at 0 K.", "Each charge's spin was chosen at a k-point that splits degenerate levels, and in PBEsol unless another came close there, so a higher one may be the true one. Only the nearest neighbours are listed, so longer bonds may be left out. HSE06 often makes so wide a gap too narrow, by a few tenths of an eV or, in the widest, by over 2 eV, so levels may lie further from one edge or both than is given, and one just inside the true gap may be missed. The edges' error also passes into the formation energies of charged states, and of those with a shallow or localised carrier.", "The remaining notes are on the crystal's structure and ground state.", "The gap of an oxide of Zn, Cd, In or tetravalent Sn in r²SCAN is often half the real one."], "values": {"host_band_gap_eV": 2.87, "stable_charges": [1, 0, -1], "transition_levels": [{"charges": "+1/0", "above_valence_band_eV": 1.24, "below_conduction_band_eV": 1.63}, {"charges": "0/-1", "above_valence_band_eV": 2.08, "below_conduction_band_eV": 0.79}], "formation_energy_with_fermi_level_at_valence_band_top_eV": {"+1": 2.83, "0": 4.07, "-1": 6.15}, "formation_energy_with_fermi_level_in_mid_gap_eV": 4.07, "growth_for_these_energies": {"favours_the_defect": "most", "chemical_potentials_from_elements_at_0_K_eV": {"N": -1.03, "O": -1.6}, "in_equilibrium_with": ["N₂ gas at 1000 K and 1 bar", "solid In₂O₃ from the Materials Project", "solid In₂TeO₆ from the Materials Project", "solid In₂(TeO₃)₃ from the Materials Project"]}, "unpaired_electrons": {"+1": 2, "0": 1, "-1": 0}, "capture_of_a_carrier": {"charge_before": -1, "captures": "hole", "zero_phonon_line_eV": 2.08, "relaxation_energy_eV": 0.98, "mean_phonon_energy_meV": 41, "huang_rhys_factor": 24.0, "classical_barrier_to_nonradiative_capture_eV": 0.31, "emission_peak_if_radiative_eV": 1.1, "emission_width_at_300_K_eV": 0.58}}, "structure": {"cell": {"a": 9.479, "c": 9.016}, "sites": [["In", "18f", 0.0361, 0.2507, 0.6447], ["Te", "3a", 0, 0, 0], ["O", "18f", 0.0221, 0.2207, 0.3962], ["O", "18f", 0.0272, 0.1839, 0.8842]], "relaxed_in": "r²SCAN", "starting_structure": "a calculated one from the Materials Project"}, "ground_state": {"method": "r²SCAN", "program": "our DFT code", "energy_above_hull_meV_per_atom": 4, "magnetic_order": "none"}, "notes_on_the_results": {"notes": ["Charges from +1 to −1 were calculated, in a supercell of 76 atoms whose images lie 9.5 Å apart. There, at one mean-value k-point, away from Γ, VASP relaxed ten defect structures with PBEsol, and then, with r²SCAN, the best at each charge that the defect held. A relaxation stops, often at its first step in the second functional, once it is predicted to gain under 4 meV more in the first or 8 meV in the second, and that gain is counted. One that runs out of steps may have up to 50 meV left. The size correction (after Kumagai and Oba) uses a static permittivity of 14.0 to 15.0 by axis. Of two sites it is on the one that is lowest at a charge of −1, by 0.47 eV in PBEsol. Its other charges were started only there, and on another site its levels may differ.", "Aligned by the mean electrostatic potential, HSE06's valence-band top lies 0.75 eV below r²SCAN's, and its conduction-band bottom 0.21 eV above r²SCAN's, whose gap is 1.90 eV with the supercell's settings. These values leave out spin–orbit coupling, which hardly changes the ground state's gap. Unless it is said below, a deep level stays put while those edges move, so its depth changes by that edge's shift.", "At a charge of −1, it has 1 Te at 1.95 Å and 3 In at 2.20 to 2.41 Å, where O had 1 Te at 1.94 Å and 2 In at 2.24 to 2.30 Å. At a charge of 0, with one unpaired electron and 75% of the atoms' spin on one N, it has 1 Te at 2.01 Å and 2 In at 2.23 to 2.27 Å, where O had 1 Te at 1.94 Å and 2 In at 2.24 to 2.30 Å. At a charge of +1, with two unpaired electrons and 67% of the atoms' spin on one N, it has 1 Te at 2.05 Å and 2 In at 2.35 to 2.43 Å, where O had 1 Te at 1.94 Å and 2 In at 2.24 to 2.30 Å.", "These energies put the crystal 4 meV per atom above its competing phases of other formulas, which is within the functional's error, so it is taken as level with them, which narrows the chemical potentials' range or fixes them.", "At a charge of −1 the defect can capture a hole from the valence-band top, which frees 2.08 eV. The atoms then move, by 3.4 amu^½ Å in mass-weighted distance, and give 0.98 eV to phonons, so the emission peaks at 1.10 eV. Of that relaxation, 0.28 eV is the correction for the cell's size, mostly for the ions' polarisation beyond it. The motion and its forces are only those within the cell. By the forces that set off that motion, the phonons' mean energy is 41 meV, and so the Huang–Rhys factor is 24. That makes the band 0.47 eV wide at half its height in the cold, and 0.58 eV at 300 K. The two states' parabolas cross 0.31 eV up, which is the classical barrier to capture without light. Any error in HSE06's gap passes into these energies. Stiff modes rule the phonons' mean energy, so the Huang–Rhys factor is a lower bound. The hole is taken from its band's edge, though by this method it first traps itself in this crystal, by 0.43 eV, which would lower the zero-phonon line by as much. In our tests in GaN, this method's emission peaks were 0.15 to 0.9 eV too low."]}, "run_times": {"this_property": ["Our DFT code, HSE06 single point with band energies (19 atoms, 54 k-points, bands at 2 k-points): 71 s on 16 vCPUs (AMD EPYC).", "Our DFT code, r²SCAN single point with band energies (19 atoms, 100 k-points, bands at 4 k-points): 13 s on 4 vCPUs (AMD EPYC).", "Our DFT code, r²SCAN DFPT Γ-point phonons, permittivity and Born charges with their ground state (19 atoms, 81 k-points, further k-points of its own for the field's response): 58 s on 16 vCPUs (AMD EPYC).", "pydefect, finite-size charge corrections, 11 runs: 2 to 3 s each on 4 vCPUs (AMD EPYC), summing to 30 s.", "Its runs, timed or not, include those on the perfect crystal, and any on an element, but not those behind its hull of competing phases."]}}